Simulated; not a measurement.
{"material": "amorphous Ta₇₅N₂₅", "nominal_atomic_percent": {"N": 25, "Ta": 75}, "how_its_cells_were_made": "The learned potential PET-MAD-S 1.6 cooled 6 melts of about 100 atoms (starting temperature 4400 to 4500 K) at 97 to 890 K/ps, with its pressure corrected to DFT's, to 45% of their starting temperature, and then to 300 K in a few ps. VASP, in r²SCAN at one k-point, without spin, then relaxed each glass's atoms and volume at 0 K. Springs keep nitrogen atoms from pairing while a cell is hot, so a real melt might lose that nitrogen as gas. So fast a quench leaves more disorder than a real glass has, and the composition may really crystallise or unmix.", "cell": "Number 2 of 6. One cell's values scatter about the glass's.", "atoms_in_the_cell": {"N": 25, "Ta": 75}, "structure": {"method": "A learned potential's quench, relaxed in r²SCAN by VASP.", "cubic_cell_side_angstrom": 11.478, "positions_angstrom": {"N": [[10.14, 3.33, 6.4], [3.92, 8.4, 8.75], [9.81, 8.45, 9.63], [11.06, 10.31, 5.96], [2.2, 4.86, 5.49], [11.17, 9.26, 1.66], [4.28, 8.39, 4.47], [7.72, 5.03, 6.86], [6.73, 8.95, 2.53], [1.9, 8.2, 6.42], [9.08, 7.27, 2.09], [1.82, 8.8, 10.75], [3.42, 1.47, 7.66], [7.28, 4.78, 2.51], [2.57, 1.74, 3.16], [7.47, 10.04, 8.75], [5.07, 7.42, 1.03], [6.0, 6.18, 8.89], [5.17, 9.86, 10.58], [10.62, 0.9, 8.03], [9.58, 5.39, 4.39], [4.52, 11.01, 2.77], [7.69, 8.49, 6.03], [3.76, 5.62, 3.42], [8.7, 1.86, 4.76]], "Ta": [[0.51, 1.61, 3.44], [9.38, 5.2, 2.27], [4.0, 8.27, 6.63], [1.8, 9.09, 1.38], [6.6, 9.25, 0.46], [6.32, 8.35, 4.52], [3.76, 6.1, 8.8], [8.73, 8.38, 7.88], [6.64, 6.86, 6.9], [11.31, 7.12, 1.85], [5.6, 2.31, 0.24], [10.93, 10.23, 8.27], [6.64, 11.02, 2.78], [5.82, 4.25, 7.79], [4.44, 8.89, 2.42], [4.34, 5.68, 5.37], [0.76, 4.39, 1.53], [4.62, 1.69, 2.84], [3.62, 1.84, 9.8], [8.75, 10.12, 10.39], [7.09, 0.65, 5.21], [0.32, 5.77, 4.24], [11.34, 9.92, 3.72], [2.22, 8.23, 4.23], [7.22, 5.19, 4.7], [0.74, 3.39, 6.04], [11.21, 11.36, 1.19], [3.37, 4.24, 11.4], [6.97, 6.86, 2.1], [2.45, 11.1, 3.14], [3.83, 8.35, 10.98], [8.0, 0.72, 0.63], [8.71, 7.19, 11.28], [3.28, 3.6, 7.21], [8.13, 5.39, 9.02], [10.31, 4.71, 10.95], [1.3, 3.91, 9.5], [9.07, 9.38, 1.94], [1.83, 8.62, 8.66], [11.26, 8.15, 6.24], [7.8, 2.49, 9.67], [2.64, 3.79, 3.72], [8.51, 0.37, 7.98], [10.84, 6.71, 8.91], [6.16, 11.46, 9.8], [10.31, 3.15, 8.46], [10.5, 0.94, 5.89], [1.44, 6.5, 10.84], [10.13, 2.52, 1.29], [8.04, 2.97, 6.51], [7.59, 4.25, 0.37], [1.26, 1.29, 8.13], [11.21, 8.88, 10.99], [5.67, 6.06, 11.02], [2.86, 1.33, 5.58], [5.19, 4.51, 2.42], [6.42, 10.06, 6.96], [10.6, 1.06, 10.25], [9.04, 10.01, 5.44], [1.73, 11.04, 10.4], [5.58, 1.44, 7.44], [7.45, 2.69, 2.99], [5.33, 3.04, 5.11], [9.33, 0.5, 3.24], [3.72, 10.83, 8.08], [6.04, 8.37, 9.2], [9.88, 5.52, 6.55], [1.61, 6.15, 6.99], [2.78, 6.37, 1.86], [10.01, 3.33, 4.24], [1.64, 10.37, 6.11], [9.25, 7.42, 4.32], [2.04, 1.84, 0.84], [4.51, 10.64, 5.0], [4.24, 11.21, 0.57]]}}, "density": {"method": "The volume that VASP's r²SCAN gave after the learned potential's quench.", "known_error": "Against 31 measured amorphous metals it was 3% high on average, and its root-mean-square error in a change was 9%.", "g_per_cm3": 15.3}, "resistivity": {"method": "Calculated by the Kubo–Greenwood formula, in r²SCAN without spin, by our plane-wave PAW DFT code, at 500 eV on a shifted 3×3×3 mesh. The formula's delta function is broadened to a half-width of 0.1 eV at 1/e of its height. The conductivity is averaged over the axes. The structure is VASP's relaxed one, with no thermal motion, so the temperature enters only by the Fermi function. Spin–orbit coupling, localisation beyond the cell, and a real sample's impurities, voids and surfaces are left out.", "known_error": "It narrowly missed our bar on 93 measured amorphous metals with under 40% of Mn, Fe and Co. It was about 10% low on average, and the root-mean-square error of the logarithm was 26% (32% among films), against 53% for one constant. By a split made afterwards, the 71 that are based on transition metals give 21% against 28%, with 83% of clearly different pairs in the right order, where our bar is 85%. All ten that measure over 300 µΩ cm came out at 0.4 to 0.7 of that. Only one of the 93 held nitrogen, and none was a boride or phosphide of an early transition metal.", "cautions": ["Some of these results are doubtful; see the notes after them."], "at_300_k_microohm_cm": 203.0, "at_other_broadenings_microohm_cm": {"0.05 eV": 197.0, "0.2 eV": 194.0, "0.4 eV": 188.0}, "notes_on_the_results": {"cautions": ["In this cell, Bragg reflections are stronger than in most of our glasses, and such partial order can lower the resistivity.", "In this cell, the program found no broadening at which the conductivity is level at 300 K.", "The ten checked alloys that were calculated at over 200 µΩ cm came out at 0.5 to 1.4 of their measured values, and mostly too low."]}}, "density_of_states": {"method": "Our sums over the same levels, in r²SCAN without spin, by our plane-wave PAW DFT code, each broadened by exp(−x²/s²) with s = 0.15 eV, and counting both spins.", "known_error": "It wasn't checked against measurements. A measured Sommerfeld coefficient is larger than the bare one, by the electrons' coupling to vibrations and spins.", "at_the_fermi_level_per_ev_and_atom": 0.51}, "run_times": ["r²SCAN ground state and Kubo–Greenwood sums in our DFT code (100 atoms): 242 s on 16 vCPUs (AMD EPYC)."]}